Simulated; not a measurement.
{"material": "amorphous ZrO₂", "defect": "interstitial Ru", "method": "These results are calculated by density functional theory, in the hybrid HSE06 unless a key names another functional. The film is modelled by 6 periodic cells, with no surface, which were chosen from 12 for a low energy and a wide gap. First the learned potential PET-MAD-S 1.6 quenched them from the melt at about 70 K/ps, with springs to keep hot anions from pairing. r²SCAN then aged each by keeping whichever of over 100 local disturbances lowered it, and r²SCAN+rVV10 relaxed it to zero stress. Plain r²SCAN then relaxed its atoms once more. Each site is a random hollow of a cell. The film only relaxes about the defect, and isn't melted or annealed with it, so an impurity that was there during growth may be bonded otherwise. The search can move the defect by a bond or more, and to another place at each charge. Our plane-wave PAW DFT code relaxed each charge at fixed volume and spin, first in r²SCAN (500 eV) from distorted starts and from the neighbouring charges' structures, and then in HSE06 (450 eV) from the best of those, at Γ. Spin–orbit coupling and zero-point motion are left out. Charged cells have Kumagai and Oba's correction, and vertical levels that of Gake et al., both in our own code, with the film's dielectric constants from perturbation theory in r²SCAN, at Γ in one to three of its cells.", "known_error": "In our tests, mostly on vacancies, H and main-group guests in oxides and nitrides, a site's thermodynamic level in HSE06 moved by 0.05 eV in VASP at the same structures (root mean square), by 0.2 in a cell four times as large, and by 0.2 with 60% more starts, which moved a mean of six sites by 0.1. Most hardly moved, and a few by 1 eV or more. Those starts moved HSE06's vertical levels by 0.4 eV, and formation energies in both HSE06 and r²SCAN by 0.2, apart from two sites in Si₃N₄. Where we compared them, HSE06's gaps of such cells lay from about 1.5 eV under measured ones (SiO₂ and AlN) to about 1 over (Nb₂O₅), so whether a level near an edge is in a real film's gap isn't settled.", "check_against_measurements": "In HSE06, eleven vertical levels in amorphous oxides were 0.9 eV from measured absorption, photoemission and detrapping energies (root mean square), which misses our bar of 0.6, though an absorption also has the attraction that these leave out. The error in a change was 1.2 eV, against 2.1 for predicting none. HSE06's thermodynamic levels in two silicate glasses failed against redox potentials in melts: under 80% of pairs were in order, and changes were worse than predicting none. A melt compensates each charge and these cells don't, and the errors follow the defect's charge, by about 1 eV for each unit.", "definitions": "A level is the Fermi level at which two relaxed charges are equal in energy, whatever barrier lies between them. A vertical level keeps the atoms of its first charge, and has no attraction between electron and hole. Each method's edges are its own highest filled and lowest empty levels of the same cell with nothing added. They can be tail states, and they and the film's own traps can lie on the miscoordinated atoms that a fast quench leaves. U is the level at which a charge gains an electron less that at which it loses one. It is given only at sites where every carrier is on or beside the defect, and the spin on the Ru changes in both steps with no bond between anions made or broken, so its mean needn't be the difference of the mean levels. A carrier counts as spread if under about half of it lies in a sphere of 15 atoms' volume. So small a cell can't hold a shallow, hydrogen-like state. A state with no unpaired electron is spin-restricted. Each method has its own state of each charge, which is the lowest that it found, except that one with a spread carrier has to be 0.7 eV lower to count, and one with a carrier trapped elsewhere 0.5 eV. Charges that weren't tried can be lower, as the film itself can trap further carriers. A bond is any contact within 0.45 Å of the covalent radii's sum that no third atom bridges at over 80°. Formation energies have the Fermi level at the method's own valence edge, and exchange atoms with hcp Ru. They leave out what the glass itself gained, where undoing the defect shows a gain. If the Ru held all the change, its formal valence would be the charge. An atom's spin or share is that in its Voronoi cell.", "charges_tried": ["+4", "+3", "+2", "+1", "0"], "charges_left_out_as_too_large_for_the_cell": ["+6", "+5"], "site": "4 of 6", "place_angstrom": [4.76, 4.09, 2.76], "the_host_cells_atoms_by_number_of_bonds_in_r2scan": {"O": {"2": 1, "3": 39, "4": 31, "5": 1}, "Zr": {"5": 1, "6": 10, "7": 18, "8": 6, "9": 1}}, "structure_before_relaxing_made_from_the_r2scan_host": {"lattice_angstrom": [[11.041, -0.107, 0.122], [-0.105, 10.782, 0.028], [0.122, 0.026, 10.953]], "positions_angstrom": {"O1": [5.51, 8.08, 8.32], "O2": [8.86, 9.59, 6.84], "O3": [7.61, 2.28, 3.08], "O4": [1.16, 2.98, 8.62], "O5": [11.15, 0.5, 3.02], "O6": [10.38, 8.75, 3.16], "O7": [1.52, 3.02, 2.98], "O8": [6.47, 6.99, 5.69], "O9": [3.62, 4.67, 4.07], "O10": [1.68, 5.75, 6.64], "O11": [10.13, 2.62, 3.97], "O12": [0.01, 10.02, 5.31], "O13": [8.97, 2.96, 6.81], "O14": [3.44, 6.19, 1.74], "O15": [5.95, 10.81, 1.0], "O16": [10.96, 1.45, 0.61], "O17": [1.36, 7.7, 2.43], "O18": [6.65, 10.37, 7.87], "O19": [3.98, 9.47, 10.57], "O20": [6.3, 4.5, 7.44], "O21": [0.98, 7.93, 10.6], "O22": [0.72, 5.46, 1.34], "O23": [4.55, 5.43, 10.55], "O24": [4.47, 9.23, 6.11], "O25": [5.47, 8.26, 1.84], "O26": [9.02, 11.32, 9.09], "O27": [6.74, 1.75, 6.03], "O28": [7.2, 5.17, 1.77], "O29": [3.93, 6.95, 5.13], "O30": [5.68, 6.32, 3.46], "O31": [2.52, 0.99, 10.52], "O32": [7.64, -1.32, 10.39], "O33": [5.76, 2.84, 0.75], "O34": [9.82, 8.29, 8.94], "O35": [1.56, 7.88, 5.03], "O36": [2.75, 9.08, 8.3], "O37": [1.91, 10.08, 1.52], "O38": [4.08, 3.5, 6.29], "O39": [7.22, 4.72, 9.86], "O40": [0.88, 5.55, 4.19], "O41": [8.94, 8.22, 0.98], "O42": [7.56, 8.13, 3.37], "O43": [6.88, 9.59, 5.28], "O44": [6.84, 4.45, 4.73], "O45": [9.06, 0.79, 5.12], "O46": [0.67, 7.89, 7.31], "O47": [8.34, 10.53, 2.71], "O48": [5.5, -0.41, 3.36], "O49": [9.83, 6.15, 10.54], "O50": [5.21, 0.97, 9.47], "O51": [3.99, 3.34, 8.91], "O52": [4.86, 1.91, 4.15], "O53": [9.47, 3.35, 9.7], "O54": [9.57, 6.08, 2.7], "O55": [1.84, 5.56, 9.3], "O56": [7.26, 2.23, 8.6], "O57": [9.19, 7.46, 5.36], "O58": [6.47, 7.07, 10.67], "O59": [8.13, 1.59, 0.54], "O60": [2.18, 0.72, 4.27], "O61": [10.13, 5.5, 7.65], "O62": [3.83, 1.21, 1.72], "O63": [4.37, 0.84, 7.04], "O64": [9.39, 4.86, 4.84], "O65": [3.43, 8.74, 3.34], "O66": [2.5, 3.34, 0.59], "O67": [1.54, 2.87, 5.88], "O68": [10.7, 0.94, 7.19], "O69": [9.55, 3.51, 1.63], "O70": [7.68, 6.7, 8.24], "O71": [0.52, 10.59, 9.18], "O72": [4.08, 5.98, 7.49], "Zr73": [10.72, 9.62, 7.65], "Zr74": [2.8, 7.58, 6.77], "Zr75": [7.3, 9.25, 1.59], "Zr76": [3.0, 2.78, 4.47], "Zr77": [8.45, 4.33, 8.25], "Zr78": [0.15, 6.69, 9.0], "Zr79": [5.44, 2.51, 7.7], "Zr80": [7.26, 0.61, 10.04], "Zr81": [8.38, 7.53, 10.12], "Zr82": [1.66, 1.44, 1.62], "Zr83": [7.89, 3.7, 0.48], "Zr84": [10.78, 4.38, 3.03], "Zr85": [10.85, 1.71, 9.5], "Zr86": [5.32, 11.05, 5.41], "Zr87": [4.04, 9.83, 1.67], "Zr88": [5.87, 1.57, 2.38], "Zr89": [5.1, 5.24, 5.52], "Zr90": [5.41, 8.26, 4.19], "Zr91": [10.85, 6.29, 5.84], "Zr92": [1.23, 9.45, 3.61], "Zr93": [1.96, 9.71, 10.28], "Zr94": [7.88, 6.15, 3.91], "Zr95": [2.4, 4.1, 7.58], "Zr96": [9.0, 9.47, 4.52], "Zr97": [2.4, 5.25, 0.23], "Zr98": [5.48, 6.19, 1.32], "Zr99": [2.59, 6.54, 3.58], "Zr100": [8.26, 3.01, 4.91], "Zr101": [0.26, 1.38, 5.06], "Zr102": [9.49, 1.45, 2.2], "Zr103": [7.15, 8.35, 7.05], "Zr104": [4.1, 2.28, 10.67], "Zr105": [10.69, 7.28, 1.55], "Zr106": [8.44, 0.9, 7.16], "Zr107": [4.62, 9.93, 8.41], "Zr108": [5.67, 6.0, 8.92], "Ru109": [4.76, 4.09, 2.76]}}, "gap_in_hse06_ev": 4.98, "gap_in_r2scan_ev": 3.82, "levels": [{"charges": "+4/+3", "above_valence_edge_in_hse06_ev": 1.52, "below_conduction_edge_in_hse06_ev": 3.46, "above_valence_edge_in_r2scan_ev": 0.86}, {"charges": "+3/+2", "above_valence_edge_in_hse06_ev": 2.41, "below_conduction_edge_in_hse06_ev": 2.57, "above_valence_edge_in_r2scan_ev": 1.69}, {"charges": "+2/+1", "above_valence_edge_in_hse06_ev": 2.87, "below_conduction_edge_in_hse06_ev": 2.11, "above_valence_edge_in_r2scan_ev": 2.22}, {"charges": "+1/0", "above_valence_edge_in_hse06_ev": 3.43, "below_conduction_edge_in_hse06_ev": 1.55, "above_valence_edge_in_r2scan_ev": 2.49}], "vertical_levels": [{"from_charge": "+4", "to_charge": "+3", "above_valence_edge_in_hse06_ev": 2.48, "below_conduction_edge_in_hse06_ev": 2.5}, {"from_charge": "+3", "to_charge": "+4", "above_valence_edge_in_hse06_ev": 0.49, "below_conduction_edge_in_hse06_ev": 4.49}, {"from_charge": "+3", "to_charge": "+2", "above_valence_edge_in_hse06_ev": 3.28, "below_conduction_edge_in_hse06_ev": 1.7}, {"from_charge": "+2", "to_charge": "+3", "above_valence_edge_in_hse06_ev": 1.48, "below_conduction_edge_in_hse06_ev": 3.5}, {"from_charge": "+1", "to_charge": "+2", "above_valence_edge_in_hse06_ev": 1.53, "below_conduction_edge_in_hse06_ev": 3.44}, {"from_charge": "+1", "to_charge": "0", "above_valence_edge_in_hse06_ev": 4.68, "below_conduction_edge_in_hse06_ev": 0.3}, {"from_charge": "0", "to_charge": "+1", "above_valence_edge_in_hse06_ev": 2.57, "below_conduction_edge_in_hse06_ev": 2.41}], "u_by_charge_in_hse06_ev": {"+3": 0.89, "+2": 0.46, "+1": 0.57}, "states_in_hse06": [{"charge": "+4", "unpaired_electrons": 2, "carriers": "on or beside the defect", "lowest_of_the_charges_tried_at_fermi_levels": "below 1.52 eV", "formation_energy_in_r2scan_ev": -3.41, "correction_included_in_hse06_ev": 2.3, "bonds_of_the_added_Ru": "O at 1.89, O at 1.94, O at 1.98, O at 2.00, O at 2.04, O at 2.12 Å", "atoms_with_most_spin": [{"atom": "Ru109", "spin": 1.46}, {"atom": "O33", "spin": 0.21, "from_the_added_atom_angstrom": 1.9, "bonds": "Ru at 1.89, Zr at 2.11, Zr at 2.26 Å"}, {"atom": "O7", "spin": 0.1, "from_the_added_atom_angstrom": 2.0, "bonds": "Ru at 2.00, Zr at 2.17, Zr at 2.36, Zr at 2.36 Å"}], "other_minima": [{"uncorrected_energy_over_this_in_hse06_ev": 0.37, "unpaired_electrons": 0}, {"uncorrected_energy_over_this_in_hse06_ev": 0.98, "unpaired_electrons": 4}], "unpaired_electrons_tried_in_either_method": [0, 2, 4], "starts": {"HSE06": 3, "r²SCAN": 22}, "largest_force_ev_per_angstrom": 0.037, "relaxed_positions_of_atoms_that_moved_over_0.15_angstrom": {"O2": [8.83, 9.54, 7.04], "O3": [7.58, 2.15, 3.22], "O4": [1.67, 2.66, 8.83], "O7": [1.66, 3.13, 2.81], "O9": [3.62, 4.47, 3.95], "O14": [3.38, 5.81, 1.87], "O15": [5.82, 11.04, 1.09], "O16": [10.74, 1.39, 0.69], "O19": [3.92, 9.68, 10.53], "O21": [1.17, 7.68, 10.6], "O23": [4.34, 6.0, 10.49], "O24": [4.79, 9.22, 6.16], "O25": [5.39, 8.26, 1.69], "O26": [8.96, 11.51, 9.32], "O28": [7.38, 5.35, 1.81], "O31": [2.06, 0.86, 10.62], "O32": [7.52, -1.11, 10.52], "O33": [5.18, 3.88, 1.51], "O34": [9.98, 8.23, 9.07], "O37": [2.03, 10.11, 1.69], "O39": [7.14, 4.61, 9.78], "O43": [7.03, 9.64, 5.25], "O46": [0.63, 7.71, 7.31], "O49": [9.55, 6.09, 10.53], "O50": [5.05, 1.2, 9.43], "O51": [4.11, 3.59, 8.78], "O53": [9.65, 3.43, 9.62], "O55": [1.64, 5.43, 9.15], "O58": [6.64, 6.92, 10.72], "O59": [7.45, 2.25, 0.59], "O61": [10.01, 5.46, 7.55], "O62": [3.65, 1.79, 1.52], "O63": [4.42, 0.88, 6.9], "O66": [2.49, 3.74, 0.31], "O68": [10.69, 0.86, 7.32], "O70": [7.61, 6.91, 8.27], "O71": [0.45, 10.44, 9.18], "Zr74": [2.76, 7.43, 6.83], "Zr76": [3.07, 2.6, 4.63], "Zr78": [-0.09, 6.53, 8.93], "Zr80": [7.13, 0.87, 10.12], "Zr81": [8.29, 7.85, 10.08], "Zr82": [1.49, 1.27, 1.7], "Zr83": [8.38, 4.31, 0.33], "Zr85": [10.94, 1.56, 9.57], "Zr86": [5.5, 11.09, 5.31], "Zr88": [5.89, 2.0, 2.18], "Zr93": [1.95, 9.56, 10.19], "Zr97": [2.23, 5.84, 0.03], "Zr103": [6.96, 8.45, 7.02], "Zr104": [3.35, 2.29, 10.12], "Ru109": [3.37, 3.83, 2.04]}}, {"charge": "+3", "unpaired_electrons": 1, "carriers": "on or beside the defect", "lowest_of_the_charges_tried_at_fermi_levels": "above 1.52 eV and below 2.41 eV", "formation_energy_in_r2scan_ev": -2.56, "correction_included_in_hse06_ev": 1.5, "bonds_of_the_added_Ru": "O at 1.96, O at 1.97, O at 2.04, O at 2.08, O at 2.10, O at 2.15 Å", "atoms_with_most_spin": [{"atom": "Ru109", "spin": 0.78}], "other_minima": [{"uncorrected_energy_over_this_in_hse06_ev": 0.59, "unpaired_electrons": 3}], "unpaired_electrons_tried_in_either_method": [1, 3, 5], "starts": {"HSE06": 2, "r²SCAN": 27}, "largest_force_ev_per_angstrom": 0.033, "relaxed_positions_of_atoms_that_moved_over_0.15_angstrom": {"O2": [8.83, 9.53, 7.05], "O3": [7.56, 2.17, 3.22], "O4": [1.67, 2.64, 8.81], "O7": [1.57, 3.14, 2.83], "O9": [3.65, 4.49, 3.96], "O14": [3.4, 5.84, 1.85], "O15": [5.84, 11.06, 1.1], "O16": [10.72, 1.39, 0.7], "O19": [3.92, 9.71, 10.53], "O21": [1.18, 7.66, 10.6], "O23": [4.34, 5.98, 10.45], "O24": [4.77, 9.21, 6.16], "O25": [5.38, 8.28, 1.68], "O26": [8.97, 11.51, 9.32], "O28": [7.42, 5.38, 1.82], "O31": [2.01, 0.88, 10.61], "O32": [7.52, -1.11, 10.51], "O33": [5.27, 3.89, 1.4], "O34": [9.98, 8.22, 9.07], "O37": [2.01, 10.1, 1.66], "O39": [7.15, 4.61, 9.77], "O43": [7.02, 9.64, 5.26], "O46": [0.64, 7.71, 7.32], "O49": [9.56, 6.09, 10.54], "O50": [5.07, 1.2, 9.45], "O51": [4.1, 3.58, 8.78], "O53": [9.66, 3.44, 9.62], "O55": [1.64, 5.41, 9.15], "O57": [9.31, 7.53, 5.29], "O58": [6.64, 6.92, 10.72], "O59": [7.52, 2.23, 0.59], "O62": [3.65, 1.71, 1.54], "O66": [2.51, 3.68, 0.32], "O68": [10.7, 0.85, 7.31], "O70": [7.62, 6.91, 8.26], "O71": [0.45, 10.41, 9.18], "Zr73": [10.74, 9.48, 7.61], "Zr74": [2.76, 7.44, 6.81], "Zr76": [3.05, 2.61, 4.58], "Zr78": [-0.07, 6.52, 8.94], "Zr80": [7.15, 0.87, 10.13], "Zr81": [8.29, 7.84, 10.08], "Zr82": [1.48, 1.29, 1.72], "Zr83": [8.38, 4.31, 0.34], "Zr85": [10.97, 1.52, 9.58], "Zr86": [5.49, 11.08, 5.32], "Zr88": [5.85, 2.06, 2.17], "Zr93": [1.95, 9.55, 10.21], "Zr97": [2.24, 5.77, 0.06], "Zr102": [9.38, 1.51, 2.31], "Zr103": [6.96, 8.44, 7.02], "Zr104": [3.34, 2.27, 10.12], "Ru109": [3.42, 3.78, 2.06]}}, {"charge": "+2", "unpaired_electrons": 0, "carriers": "on or beside the defect", "lowest_of_the_charges_tried_at_fermi_levels": "above 2.41 eV and below 2.87 eV", "formation_energy_in_r2scan_ev": -0.86, "correction_included_in_hse06_ev": 0.86, "bonds_of_the_added_Ru": "O at 2.02, O at 2.07, O at 2.11, O at 2.12, O at 2.13, O at 2.19 Å", "other_minima": [{"uncorrected_energy_over_this_in_hse06_ev": 0.15, "unpaired_electrons": 2}, {"uncorrected_energy_over_this_in_hse06_ev": 0.3, "unpaired_electrons": 2}, {"uncorrected_energy_over_this_in_hse06_ev": 0.7, "unpaired_electrons": 4}], "unpaired_electrons_tried_in_either_method": [0, 2, 4], "starts": {"HSE06": 4, "r²SCAN": 30}, "largest_force_ev_per_angstrom": 0.024, "relaxed_positions_of_atoms_that_moved_over_0.15_angstrom": {"O2": [8.83, 9.53, 7.05], "O3": [7.54, 2.19, 3.22], "O4": [1.67, 2.62, 8.79], "O5": [11.02, 0.55, 3.1], "O7": [1.53, 3.13, 2.85], "O9": [3.73, 4.52, 4.02], "O14": [3.39, 5.85, 1.85], "O15": [5.86, 11.08, 1.13], "O16": [10.71, 1.39, 0.7], "O19": [3.92, 9.73, 10.54], "O21": [1.18, 7.66, 10.61], "O23": [4.34, 5.96, 10.45], "O24": [4.78, 9.2, 6.17], "O25": [5.38, 8.31, 1.69], "O26": [8.99, 11.49, 9.32], "O28": [7.44, 5.38, 1.84], "O31": [1.99, 0.88, 10.61], "O32": [7.51, -1.12, 10.51], "O33": [5.34, 3.87, 1.32], "O34": [9.97, 8.21, 9.07], "O39": [7.16, 4.6, 9.77], "O43": [7.03, 9.63, 5.26], "O46": [0.64, 7.71, 7.33], "O48": [5.5, -0.56, 3.4], "O49": [9.56, 6.09, 10.55], "O50": [5.1, 1.2, 9.47], "O51": [4.1, 3.56, 8.79], "O53": [9.67, 3.44, 9.63], "O55": [1.64, 5.41, 9.15], "O57": [9.33, 7.53, 5.3], "O58": [6.64, 6.89, 10.74], "O59": [7.6, 2.2, 0.6], "O60": [2.12, 0.75, 4.14], "O62": [3.64, 1.65, 1.52], "O66": [2.46, 3.66, 0.28], "O68": [10.71, 0.83, 7.31], "O70": [7.62, 6.9, 8.26], "O71": [0.46, 10.39, 9.18], "Zr73": [10.74, 9.47, 7.6], "Zr74": [2.77, 7.43, 6.82], "Zr76": [3.06, 2.65, 4.54], "Zr78": [-0.06, 6.53, 8.96], "Zr80": [7.17, 0.87, 10.15], "Zr81": [8.28, 7.82, 10.09], "Zr82": [1.47, 1.3, 1.74], "Zr83": [8.37, 4.29, 0.35], "Zr85": [11.0, 1.5, 9.59], "Zr86": [5.49, 11.07, 5.34], "Zr88": [5.79, 2.11, 2.19], "Zr93": [1.95, 9.55, 10.24], "Zr97": [2.24, 5.72, 0.07], "Zr98": [5.5, 6.0, 1.32], "Zr102": [9.35, 1.53, 2.29], "Zr103": [6.96, 8.44, 7.02], "Zr104": [3.36, 2.26, 10.15], "Ru109": [3.41, 3.75, 2.06]}}, {"charge": "+1", "unpaired_electrons": 1, "carriers": "on or beside the defect", "lowest_of_the_charges_tried_at_fermi_levels": "above 2.87 eV and below 3.43 eV", "formation_energy_in_r2scan_ev": 1.36, "correction_included_in_hse06_ev": 0.36, "bonds_of_the_added_Ru": "O at 2.03, O at 2.07, O at 2.21, O at 2.25, O at 2.27 Å", "atoms_with_most_spin": [{"atom": "Ru109", "spin": 0.85}], "other_minima": [{"uncorrected_energy_over_this_in_hse06_ev": 0.3, "unpaired_electrons": 3}], "unpaired_electrons_tried_in_either_method": [1, 3, 5], "starts": {"HSE06": 3, "r²SCAN": 25}, "largest_force_ev_per_angstrom": 0.031, "relaxed_positions_of_atoms_that_moved_over_0.15_angstrom": {"O3": [7.62, 2.15, 3.16], "O24": [4.66, 9.27, 6.13], "O28": [6.82, 4.74, 1.71], "O33": [5.86, 2.55, 0.4], "O44": [6.95, 4.54, 4.81], "O52": [4.9, 2.15, 3.97], "O70": [7.64, 6.87, 8.22], "Zr89": [5.12, 5.29, 5.72], "Zr94": [8.03, 6.26, 4.15], "Zr103": [7.03, 8.47, 7.05], "Ru109": [5.29, 4.23, 3.31]}}, {"charge": "0", "unpaired_electrons": 0, "carriers": "on or beside the defect", "lowest_of_the_charges_tried_at_fermi_levels": "above 3.43 eV", "formation_energy_in_r2scan_ev": 3.85, "bonds_of_the_added_Ru": "O at 2.04, O at 2.05, O at 2.08, O at 2.11 Å", "other_minima": [{"uncorrected_energy_over_this_in_hse06_ev": 0.07, "unpaired_electrons": 0}, {"uncorrected_energy_over_this_in_hse06_ev": 0.11, "unpaired_electrons": 2}], "unpaired_electrons_tried_in_either_method": [0, 2, 4], "starts": {"HSE06": 3, "r²SCAN": 24}, "largest_force_ev_per_angstrom": 0.046, "relaxed_positions_of_atoms_that_moved_over_0.15_angstrom": {"O7": [1.73, 2.87, 2.97], "O22": [0.57, 5.52, 1.26], "O23": [4.47, 5.65, 10.47], "O28": [7.11, 4.97, 1.7], "O33": [5.89, 2.63, 0.53], "O60": [2.16, 0.66, 4.48], "O66": [2.35, 3.42, 0.47], "Zr76": [3.04, 2.64, 4.62], "Zr94": [7.9, 6.2, 4.06], "Zr97": [2.34, 5.46, 0.21], "Ru109": [3.15, 4.16, 2.25]}}]}